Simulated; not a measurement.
{"formula": "BaPd(SO4)2", "space_group": "C2/m", "property": "effective masses", "method": {"name": "r²SCAN without spin–orbit coupling or phonons, as the bare bands' conductivity masses, averaged over each edge's carriers at 300 K", "program": "The DFT code and BoltzTraP2 26.3.1"}, "notes": ["A carrier's mass is the harmonic mean over directions.", "The distance to the next band is the least at one k-point, among the states within 0.1 eV of the edge.", "Values are capped at 50 mₑ. A heavier mass is only rough, and the interpolation's noise can make it far too light.", "Coordinates of k are in the reciprocal axes of the conventional cell.", "The remaining notes are on the crystal's structure and ground state.", "In our tests on compounds of Rh, Ir, Pd, Pt or Au with oxygen or a halogen, the gap in r²SCAN was typically 30 to 50% narrower than HSE06's, which may itself be too wide."], "caution": "Some of these results are doubtful; see the notes after them.", "structure": {"cell": {"a": 10.408, "b": 5.069, "c": 8.14, "beta": 118.7}, "sites": [["Ba", "2a", 0, 0, 0], ["Pd", "2c", 0, 0, 0.5], ["S", "4i", 0.406, 0, 0.232], ["O", "4i", 0.285, 0, 0.2724], ["O", "4i", 0.3637, 0, 0.0317], ["O", "8j", 0.0027, 0.2606, 0.314]], "relaxed_in": "r²SCAN", "starting_structure": "a calculated one from the Alexandria database"}, "values": {"electron_mass_mₑ": 2.8, "electron_masses_by_direction_mₑ": {"along b": 0.93, "at 15° from the normal to the ab plane": "over 50", "at 15° from a": "over 50"}, "electron_density_of_states_mass_mₑ": 12, "effective_density_of_conduction_states_at_300_K_per_cm3": 1e+21, "conduction_bottom_at": "near k = (0.01, 0.5, 0.5)", "distance_to_the_next_conduction_band_eV": 4.61, "hole_mass_mₑ": 5.5, "hole_masses_by_direction_mₑ": {"along b": 1.9, "at 3° from c": "over 50", "at 3° from the normal to the bc plane": "over 50"}, "hole_density_of_states_mass_mₑ": 13, "effective_density_of_valence_states_at_300_K_per_cm3": 1.1e+21, "valence_top_at": "zone-boundary point k = (0.5, 0.5, −0.5)", "distance_to_the_next_valence_band_eV": 0.21}, "ground_state": {"method": "r²SCAN", "program": "dft", "energy_above_hull_meV_per_atom": 25, "magnetic_order": "none"}, "notes_on_the_results": {"notes": ["Electrons, whose edge lies at a point near k = (0.01, 0.5, 0.5): 0.93 mₑ along b, 160 at 15° from the normal to the ab plane and 2800 at 15° from a, with a harmonic mean of 2.77. Their density-of-states mass, with all bands and valleys, is 12.0 mₑ. At the edge's own wavevector, the next band lies 4.95 eV higher. Among the states within 0.1 eV of the edge, that vertical distance falls to about 4.61 eV.", "The valence band comes within 0.02 eV of its top at a point near k = (0.01, 0.5, 0.5) too.", "Holes, whose edge lies at the zone-boundary point k = (0.5, 0.5, −0.5): 1.89 mₑ along b, 61 at 3° from c and 670 at 3° from the normal to the bc plane, with a harmonic mean of 5.49. Their band comes within 0.02 eV of that edge at a point near k = (0.01, 0.5, 0.5), where the gap counts as direct. Their density-of-states mass, with all bands and valleys, is 12.5 mₑ. At the edge's own wavevector, the next band lies 0.26 eV lower. Among the states within 0.1 eV of the edge, that vertical distance falls to about 0.21 eV.", "The gap of these bands, 1.62 eV, is well under HSE06's with spin–orbit coupling, 3.31, so their edges may be other states than the real ones, or have other shapes."], "on_the_method": {"known_error": "We have no test on bands as narrow as its holes', whose masses depend strongly on the functional, and whose real carriers often hop as small polarons."}}, "run_times": {"this_property": ["r²SCAN single point with band energies, 5 runs (12 atoms, 60 k-points): from 8 s (bands at 85 k-points) to 23 s (bands at 320 k-points) on 16 vCPUs (AMD EPYC), summing to 81 s.", "r²SCAN single point with band energies (12 atoms, 60 k-points, bands at 1 k-point): 9 s on 4 vCPUs (AMD EPYC).", "BoltzTraP2, band interpolation and Boltzmann transport (12 atoms, 3 bands, 604 irreducible k-points): 8 s on 4 vCPUs (AMD EPYC).", "Together these used 23 vCPU-minutes."]}}